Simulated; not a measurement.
{"formula": "Ag5BiSe4", "space_group": "Immm", "property": "Seebeck coefficient against doping and temperature", "of": {"carriers": "holes"}, "method": {"name": "Boltzmann equation at a constant relaxation time, on r²SCAN's bands with spin–orbit coupling", "program": "The DFT code and BoltzTraP2 26.3.1", "known_error": "In our tests on six undoped semimetals at 300 K, it had the wrong sign in four, and missed the measured coefficients by 9 to 177 μV/K. In our tests on 18 doped crystals with gaps under 1 eV in r²SCAN, it missed 76 measured coefficients by 24 μV/K in the median, and nine in ten by under 100."}, "notes": ["BoltzTraP2 interpolated the bands from 551 k-points that symmetry leaves distinct, and misses further points near the edges by about 1 meV.", "The undoped values hang on the gap, and the coefficient above all on the assumption that electrons and holes have the same relaxation time.", "Each mass is that of one parabolic band with as many holes and the same conductivity or Seebeck coefficient. Those are of the holes alone, and count the undoped crystal's own among them.", "While one sign of carrier conducts, the coefficient depends on how the relaxation time changes with energy, and not on its length. The second set of values has scattering in proportion to the density of states, which in doped crystals missed measurements by more, nearly always falling short, and sometimes had the wrong sign.", "The highest power factor is sought among the dopings of 10¹⁷ to 10²¹ per cm³ that give the coefficient the carriers' own sign, and leave the Fermi level within 0.5 eV of the gap.", "Doping only moves the Fermi level in the static crystal's bands, which is crude at 10²¹ per cm³. Phonon drag and polarons are left out, and whether the crystal can be so doped or so heated isn't calculated.", "The remaining notes are on the crystal's structure and ground state.", "The ground state's two gaps alone don't show whether spin–orbit coupling has inverted the bands.", "r²SCAN puts Cu's and Ag's filled d levels too high, so such a compound's gap is typically 0.6 to 1.1 eV too narrow, and can close.", "With spin–orbit coupling a gap in r²SCAN is usually too narrow, unless the bands are inverted, so it needn't be nearer the real one than the gap without."], "caution": "Some of these results are doubtful; see the notes after them.", "structure": {"cell": {"a": 4.201, "b": 7.877, "c": 14.609}, "sites": [["Ag", "2a", 0, 0, 0], ["Ag", "8l", 0, 0.2338, 0.3161], ["Bi", "2d", 0.5, 0, 0.5], ["Se", "4h", 0, 0.2701, 0.5], ["Se", "4j", 0.5, 0, 0.2974]], "relaxed_in": "r²SCAN", "starting_structure": "a calculated one from the Alexandria database"}, "values": {"net_doping_per_cm3": [1e+18, 1e+19, 1e+20, 1e+21], "seebeck_coefficient_microvolt_per_K": {"300 K": [7, 161, 156, 32], "600 K": [-3, 23, 160, 60], "900 K": [-18, -9, 77, 82]}, "seebeck_coefficient_with_scattering_by_density_of_states_microvolt_per_K": {"300 K": [-116, 28, 118, 11], "600 K": [-92, -79, 57, 24], "900 K": [-64, -61, -17, 35]}, "seebeck_coefficient_by_axis_microvolt_per_K": {"a": {"300 K": [42, 183, 149, 27], "600 K": [15, 41, 158, 52], "900 K": [0, 9, 84, 71]}, "b": {"300 K": [-100, 70, 186, 38], "600 K": [-47, -21, 166, 72], "900 K": [-51, -40, 60, 95]}, "c": {"300 K": [310, 297, 157, 66], "600 K": [-31, 15, 203, 131], "900 K": [-111, -96, 59, 178]}}, "conductivity_over_relaxation_time_1e18_per_ohm_m_s": {"300 K": [0.95, 1.1, 6.7, 54], "600 K": [4.9, 4.9, 7.6, 49], "900 K": [11, 11, 11, 43]}, "conductivity_over_relaxation_time_by_axis_1e18_per_ohm_m_s": {"a": {"300 K": [2.1, 2.6, 16, 110], "600 K": [10, 10, 17, 97], "900 K": [21, 21, 24, 85]}, "b": {"300 K": [0.74, 0.7, 3.6, 51], "600 K": [4.2, 4.1, 5.6, 46], "900 K": [9.8, 9.7, 10, 41]}, "c": {"300 K": [0.021, 0.038, 0.27, 3.2], "600 K": [0.18, 0.18, 0.34, 3.5], "900 K": [0.74, 0.72, 0.73, 4.0]}}, "undoped_seebeck_coefficient_microvolt_per_K": {"300 K": -15, "600 K": -6, "900 K": -19}, "undoped_seebeck_coefficient_with_scattering_by_density_of_states_microvolt_per_K": {"300 K": -131, "600 K": -93, "900 K": -64}, "undoped_seebeck_coefficient_by_axis_microvolt_per_K": {"a": {"300 K": 20, "600 K": 13, "900 K": -1}, "b": {"300 K": -118, "600 K": -50, "900 K": -52}, "c": {"300 K": 308, "600 K": -37, "900 K": -113}}, "undoped_conductivity_over_relaxation_time_1e18_per_ohm_m_s": {"300 K": 0.95, "600 K": 4.9, "900 K": 11}, "undoped_conductivity_over_relaxation_time_by_axis_1e18_per_ohm_m_s": {"a": {"300 K": 2.1, "600 K": 10, "900 K": 21}, "b": {"300 K": 0.77, "600 K": 4.2, "900 K": 9.8}, "c": {"300 K": 0.019, "600 K": 0.18, "900 K": 0.74}}, "undoped_carriers_of_each_sign_per_cm3": {"300 K": 6e+18, "600 K": 3.3e+19, "900 K": 8.2e+19}, "fermi_level_below_the_valence_band_top_eV": {"300 K": [-0.05, -0.03, 0.04, 0.24], "600 K": [-0.06, -0.05, 0.01, 0.23], "900 K": [-0.07, -0.07, -0.02, 0.21]}, "conductivity_mass_in_electron_masses": {"300 K": [0.42, 0.42, 0.42, 0.52], "600 K": [0.45, 0.45, 0.46, 0.58], "900 K": [0.51, 0.51, 0.52, 0.66]}, "seebeck_mass_in_electron_masses": {"300 K": [1.5, 1.5, 1.4, 1.1], "600 K": [1.4, 1.4, 1.3, 1.0], "900 K": [1.2, 1.2, 1.2, 1.0]}, "highest_power_factor_over_relaxation_time_1e10_W_per_m_K2_s": {"300 K": 16, "600 K": 34, "900 K": 38}, "doping_at_that_power_factor_per_cm3": {"300 K": 1e+20, "600 K": 3e+20, "900 K": 5e+20}, "seebeck_coefficient_at_that_power_factor_microvolt_per_K": {"300 K": 137, "600 K": 134, "900 K": 118}, "gap_of_these_bands_eV": 0.09}, "ground_state": {"method": "r²SCAN", "program": "dft", "energy_above_hull_meV_per_atom": 65, "magnetic_order": "none"}, "notes_on_the_results": {"notes": ["The undoped crystal's own electrons and holes change the coefficient by 10 μV/K or more up to 10¹⁹ per cm³ at 300 K, up to 10²⁰ at 600 K and up to 10²⁰ at 900 K, and the second set's often at heavier doping and lower temperature too. Those values, of which some even have their sign reversed, hang on the gap, and on giving electrons and holes the same relaxation time. r²SCAN usually makes a gap too narrow. HSE06 gives these bands a gap of 0.43 eV.", "The bands have a gap of 0.09 eV, against a gap of 0.23 eV without spin–orbit coupling. A narrow gap or an overlap can change much with the method, and these results with it.", "Within 0.3 eV of their top, the valence bands have maxima at the zone-boundary point k = (0, 0, 1) (one valley) and at a point near k = (0.19, 0.48, 0) (2 valleys, 0.10 eV lower). Here k is in the reciprocal axes of the conventional cell. Valleys with a barrier of under 15 meV between them count as one.", "The values without an axis are for grains of all orientations side by side. It can conduct under 5% as well along c as it does at best, so the coefficient there is of little use, and a few carriers of the other sign can set it."]}, "run_times": {"this_property": ["r²SCAN+SOC single point with band energies, 5 runs (10 atoms, 80 k-points): from 1.9 min (bands at 141 k-points) to 4.7 min (bands at 126 k-points) on 16 vCPUs, summing to 15 min.", "BoltzTraP2, band interpolation and Boltzmann transport (10 atoms, 7 bands, 551 irreducible k-points): 17 s on 4 vCPUs (AMD EPYC).", "BoltzTraP2, band interpolation and search for valleys (10 atoms, 7 bands, 551 irreducible k-points): 14 s on 4 vCPUs (AMD EPYC).", "Together these used 4.0 vCPU-hours."]}}